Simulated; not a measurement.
{"formula": "Ni3GeS4", "space_group": "C2", "property": "surface energy and band edges", "of": {"face": "(1 0 0)", "termination": "half a plane of Ni, with S at 1.21 Å beneath it as cut"}, "method": {"name": "r²SCAN on a slab", "program": "dft"}, "notes": ["The cut leaves half of one plane on each side, and a face that ends in a whole plane can have very different values.", "The cut breaks 15.4 Ni–S (2.20 to 2.25 Å) bonds per nm², for the two new faces together.", "The slab is bare and stoichiometric. A learned potential (PET-OMat) chose its cut and starting positions, from which r²SCAN relaxed it.", "The remaining notes are on the crystal's structure and ground state.", "r²SCAN's large moments can open a gap in a chalcogenide or pnictide of Fe, Co or Ni that is really a metal, as FeSe is, though a real gap may also be over twice as wide.", "r²SCAN can choose the wrong magnetic order, or give one to a crystal that really has none."], "caution": "Some of these results are doubtful; see the notes after them.", "values": {"surface_energy_J_per_m2": null, "ionisation_energy_eV": null, "electron_affinity_eV": null}, "structure": {"cell": {"a": 11.519, "b": 5.032, "c": 5.165, "beta": 114.03}, "sites": [["Ni", "2a", 0, 0, 0], ["Ni", "4c", 0.2476, 0.4577, 0.2177], ["Ge", "2b", 0, 0.4581, 0.5], ["S", "4c", 0.1174, 0.7131, 0.8791], ["S", "4c", 0.1372, 0.2006, 0.3948]], "relaxed_in": "r²SCAN", "starting_structure": "a calculated one from the Open Quantum Materials Database", "slab": {"atoms": 48, "thickness_A": 15.8, "surface_cell": {"a": 5.03, "b": 10.33, "gamma": 90.0}}}, "ground_state": {"method": "r²SCAN", "program": "dft", "energy_above_hull_meV_per_atom": 54, "magnetic_order": "antiferromagnetic"}, "notes_on_the_results": {"notes": ["More than 3.5 Å below the face, neighbouring atoms move 0.5 Å against each other as the slab relaxes, so it may no longer be a piece of this crystal. So its figures are unreliable, and none is given as a value.", "The remaining notes are on the crystal's structure and ground state.", "The crystal's relaxation began in space group I-42m with 8 atoms in the primitive cell, and didn't keep that symmetry.", "Against the structure on which the magnetic orders were first compared, the lowest one's relaxation strains the crystal by up to 2.9% and shifts atoms by up to 0.19 Å."], "on_the_method": {"known_error": "None applies, since it gives no value."}}, "run_times": {"this_property": ["The learned potential PET-OMat, first guess at the structure, which DFT may not use (16 atoms): 10 s on 4 vCPUs (AMD EPYC).", "The learned potential PET-OMat, screening and relaxations of candidate slabs, 3 runs (at most 96 atoms): from 1.7 min (1 face) to 7.0 min (15 faces) on 16 vCPUs (AMD EPYC), summing to 10 min.", "r²SCAN single point, 22 runs (spin-polarised): from 11 s (16 atoms, 120 k-points) to 25 min (96 atoms, 54 k-points, cell with vacuum) on 16 vCPUs, summing to 2.4 h.", "r²SCAN relaxation in a fixed cell, 13 runs (spin-polarised, cell with vacuum): from 78 s (48 atoms, 32 k-points, 2 steps) to 20 min (96 atoms, 18 k-points, 14 steps) on 16 vCPUs, summing to 93 min.", "HSE06 single point with band energies (16 atoms, 30 k-points, bands at 7 k-points, spin-polarised): 38 s on 16 vCPUs (AMD EPYC).", "r²SCAN single point with band energies (16 atoms, 30 k-points, bands at 1 k-point, spin-polarised): 28 s on 4 vCPUs (Intel Xeon).", "r²SCAN single point with band energies (16 atoms, 81 k-points, bands at 1 k-point, spin-polarised): 13 s on 16 vCPUs (Intel Xeon).", "HSE06 single point (64 atoms, 8 k-points, spin-polarised, cell with vacuum): 26 min on 32 vCPUs (Intel Xeon).", "HSE06 single point (48 atoms, 8 k-points, spin-polarised, cell with vacuum): 23 min on 16 vCPUs (Intel Xeon).", "Together these used 87 vCPU-hours.", "These runs were for 5 cuts of its faces together."]}}